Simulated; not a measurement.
{"formula": "Mg4IrBi", "space_group": "C2/c", "property": "orbital make-up of the electronic states", "method": {"name": "r²SCAN, with Löwdin's projections of the states", "program": "our DFT code", "known_error": "In our tests on 61 crystals, our DFT code and VASP agreed within 0.05 eV on a centre and 1 point on a share nine times in ten, but another choice of orbitals often changes a share by 10 to 60% of itself, and typically moves a centre by 0.1 eV, or by 0.3 for an early metal's d and 0.7 for a metal's p."}, "notes": ["Our DFT code projects the states on free atoms' orbitals, made orthogonal by Löwdin's method, and our own script averages over energy, so counts and shares are approximate.", "A shell's centre is the mean energy of the middle 80% of its filled states, over all its element's atoms, and its marks are the means around their 10% and 90% points. Its count includes its share of the bonds, so a formally empty shell has one too.", "Energies are from the Fermi level, and states are counted down to −12 eV, or −17 for Bi 6s and Bi 6p. A shell may have gaps between its marks, so its centre is a mean and needn't be a level. Weight in a distant band can pull a mark far out, and the centre too.", "Densities of states are of both spins, and are converged to about 5%, except beside narrow peaks and in dips. Those at the Fermi level are averaged over about 0.1 eV, so beside a steep edge they take in its tail.", "These states are calculated without spin–orbit coupling, which would split Bi 6p and Ir 5d."], "caution": "Some of these results are doubtful; see the notes after them.", "values": {"filled_shells": {"Ir 5d": {"electrons_per_atom": 8.8, "centre_eV": -2.34, "lower_mark_eV": -3.7, "upper_mark_eV": -0.7}, "Bi 6s": {"electrons_per_atom": 1.9, "centre_eV": -11.26, "lower_mark_eV": -11.4, "upper_mark_eV": -8.3}, "Bi 6p": {"electrons_per_atom": 4.8, "centre_eV": -2.73, "lower_mark_eV": -4.5, "upper_mark_eV": -1.2}}, "states_at_the_fermi_level_per_eV_per_atom": 0.38, "mean_states_per_eV_per_atom_in_ranges_from_the_fermi_level": {"−1.5 to 0 eV": 0.43, "−0.3 to 0 eV": 0.5, "0 to 0.3 eV": 0.3, "0 to 1.5 eV": 0.32}, "shares_at_the_fermi_level_percent": {"Ir 5d": 22, "Bi 6p": 14, "Bi 6s": 1, "the rest": 63}, "states_at_the_fermi_level_per_eV_per_atom_of_its_element": {"Ir 5d": 0.5, "Bi 6s": 0.021, "Bi 6p": 0.31}}, "structure": {"cell": {"a": 7.803, "b": 13.196, "c": 5.794, "beta": 99.6}, "sites": [["Mg", "8f", 0.1068, 0.1545, 0.0201], ["Mg", "8f", 0.2309, 0.444, 0.4413], ["Ir", "4e", 0, 0.0008, 0.25], ["Bi", "4e", 0, 0.6504, 0.25]], "relaxed_in": "r²SCAN", "starting_structure": "a calculated one from the Alexandria database"}, "ground_state": {"method": "r²SCAN", "program": "our DFT code", "energy_above_hull_meV_per_atom": 71, "magnetic_order": "none"}, "notes_on_the_results": {"notes": ["Within 1.5 eV of the Fermi level the density of states, per eV and atom and averaged over about 0.1 eV, is highest (0.80) at −0.40 eV. It stays above half of that from −0.53 to −0.03 eV. Within 1.5 eV of the Fermi level it is lowest (0.16) at −0.70 eV.", "The rest of the states lies in shells that aren't named, such as most elements' outer s, or in no orbital, as between the atoms. At the Fermi level it is so large that the named shells are a poor description. Most metals' empty p shells aren't projected on, so their neighbours' counts and shares take in part of that weight."]}, "run_times": {"this_property": ["Our DFT code, r²SCAN single point with density of states (12 atoms, 6×6×6 k-mesh, 1,200-point k-mesh for the density of states): 58 s on 16 vCPUs (AMD EPYC)."]}}